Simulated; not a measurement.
{"formula": "GdMgAg", "space_group": "P-62m", "property": "vacancy", "of": {"defect": "Mg vacancy", "ends_as": "Ag on Mg's site beside a vacancy of Ag", "charge": 0}, "method": {"name": "r²SCAN supercell, relaxed in a fixed cell", "program": "dft", "known_error": "In 25 pure metals the vacancy's energy was 0.3 eV from the measured one on average and up to 1.1 eV off; no alloy or metallic compound was checked, and of magnetic compounds only two oxides, whose O vacancies were 0.3 and 0.9 eV too high."}, "notes": ["It is in an antiferromagnetic supercell of 72 atoms that repeats every 11.5 Å.", "In the compound the chemical potential of Mg is at most its element's, and wherever it is lower, the vacancy costs less by as much.", "The remaining notes are on the crystal's structure and ground state.", "r²SCAN can choose the wrong magnetic order in a metal."], "caution": "The crystal's structure or ground state is in some doubt; see the notes after the results.", "values": {"formation_energy_with_its_atom_put_in_its_element_eV": 1.27, "the_same_with_no_atom_moved_eV": 1.57, "element_as": "hcp Mg (space group P6_3/mmc)", "change_of_net_moment_muB": 0.3}, "structure": {"cell": {"a": 7.59, "c": 4.317}, "sites": [["Gd", "3f", 0.4153, 0, 0], ["Mg", "3g", 0.7588, 0, 0.5], ["Ag", "1a", 0, 0, 0], ["Ag", "2d", "1/3", "2/3", 0.5]], "relaxed_in": "r²SCAN", "starting_structure": "a calculated one from the Open Quantum Materials Database"}, "ground_state": {"method": "r²SCAN", "program": "dft", "energy_above_hull_meV_per_atom": 0, "magnetic_order": "antiferromagnetic", "kind_of_order_is_decided_in_this_method": false}, "notes_on_the_results": {"notes": ["A magnetic order or a slight distortion makes its Mg atoms unlike, and this is the cheapest that was calculated. The energy with no atom moved is rough, since it adds the gain by relaxing as found on the relaxation's coarser k-points.", "Relaxing moves the nearest atoms: 4 Ag by between 2.72 Å inwards and 0.06 Å outwards; 2 Mg by 0.07 Å inwards; 2 Gd by 0.09 Å inwards on average. One Ag atom moves into the empty site and leaves its own, so the defect is an antisite beside a vacancy of Ag. The distances that shorten by 0.4 Å or more, to under 3.6 Å, are 1 Ag–Gd from 4.41 to 3.25 Å, 1 Ag–Gd from 6.17 to 3.29 Å, 1 Ag–Ag from 4.32 to 2.88 Å, 2 Ag–Gd from 5.34 to 3.46 Å and 2 Ag–Ag from 4.89 to 3.00 Å.", "The final run's finer k-points raised the vacancy's energy by 0.09 eV, which is included. A learned potential (PET-OMat) gave DFT its first guesses. It also pushed the atoms around this vacancy to look for other minima, and the lowest that it reached in that way led DFT to the form that counts. Such a search can miss a still lower one. Also relaxed: another Mg from a pushed guess, 0.01 eV higher (its largest move is Ag's 2.76 Å and its shortest new contact is Ag–Ag at 2.88 Å); a third Mg from a pushed guess, 0.02 eV higher (its largest move is Ag's 2.79 Å and its shortest new contact is Ag–Ag at 2.90 Å); Mg from its first guess, 0.25 eV higher (its largest move is Ag's 0.09 Å); a third Mg from its first guess, 0.28 eV higher; another Mg from its first guess, 0.28 eV higher. Part of that comparison is only on the relaxation's coarser k-points.", "The remaining notes are on the crystal's structure and ground state.", "The magnetic order is undecided, since the lowest states are too close to rank with confidence.", "In its magnetic order, a distortion strains the crystal by up to 0.6% and shifts atoms by up to 0.02 Å, which is averaged out in the structure that is given."]}, "run_times": {"this_property": ["The learned potential PET-OMat, relaxations of a supercell with a vacancy (71 atoms, 3 defect positions): 46 s on 16 vCPUs (Intel Xeon).", "r²SCAN relaxation in a fixed cell, 7 runs (8 k-points, spin-polarised): from 2.9 min (71 atoms, 4 steps) to 5.8 min (72 atoms, 4 steps) on 16 vCPUs, summing to 25 min.", "r²SCAN single point, 4 runs (spin-polarised): from 1.7 min (71 atoms, 8 k-points) to 2.7 min (18 atoms, 384 k-points) on 16 vCPUs (AMD EPYC), summing to 8.7 min.", "r²SCAN single point (18 atoms, 32 k-points, spin-polarised): 59 s on 4 vCPUs (AMD EPYC).", "r²SCAN single point, 3 runs (71 atoms, 96 k-points, spin-polarised): 8.9 to 18 min each on 32 vCPUs, summing to 42 min.", "Together these used 31 vCPU-hours.", "Its runs, timed or not, include those on the perfect crystal, but not any shared ones behind its element's energy."]}}